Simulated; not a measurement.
{"formula": "Ba3SrAs3", "space_group": "P2_13", "property": "magnetic ground state among collinear orders", "method": {"name": "r²SCAN+rVV10", "program": "dft", "known_error": "On metals with no moment on V to Ni or in an f shell in our tests, it told rightly whether a magnet has a net moment or is an antiferromagnet in 4 of 7, gave moments to 7 of 18 that have no magnetic order, and made weak magnets' moments several times too large. Its competing phases and elements may have used any of our builds. Put on one zero, their energies agreed within 0.13 meV per atom in nine of ten, but about one magnetic run in fifty ended in another state."}, "notes": ["The moments are spins alone, and a site's is that within a sphere whose radius is about 0.4 of its atom's shortest bond."], "caution": "Some of these results are doubtful; see the notes after them.", "structure": {"cell": {"a": 9.797}, "sites": [["Ba", "4a", 0.0718, 0.0718, 0.0718], ["Ba", "4a", 0.3199, 0.3199, 0.3199], ["Ba", "4a", 0.571, 0.571, 0.571], ["Sr", "4a", 0.8196, 0.8196, 0.8196], ["As", "12b", 0.0052, 0.7505, 0.12]], "relaxed_in": "r²SCAN+rVV10", "starting_structure": "a calculated one from the Alexandria database"}, "values": {"magnetic_order": "ferromagnetic", "kind_of_order_is_decided_in_this_method": false, "net_moment_μB_per_formula_unit": 0.2, "magnetisation_T": 0.01, "site_moments_μB": {"As": 0.04}, "spin_polarisation_at_fermi_level_percent": -10, "list_of_orders": [{"order": "parallel spins", "energy_meV_per_magnetic_atom": 0}, {"order": "no moments", "energy_meV_per_magnetic_atom": 0.2}]}, "ground_state": {"method": "r²SCAN+rVV10", "program": "dft", "energy_above_hull_meV_per_atom": 56}, "notes_on_the_results": {"notes": ["By their coarse meshes of k-points, the list's energies can be several meV off.", "The polarisation is averaged over about 0.1 eV, and is negative since it favours the minority spin.", "The magnetic order is undecided, since the lowest states are too close to rank with confidence. The values are for one of them. DFT often gives a metal weak moments that the real one lacks, so this one's may not be real.", "This is the lowest state found from nine collinear starts. The list's distances and energies, per As, are from rougher runs with fewer k-points, on the structure relaxed from parallel spins. With the full k-points, and relaxed only where that promised a gain, the best other state lies 0.1 meV per As higher.", "The ground state's Fermi level lies about 0.4 eV below a gap of about 1.5 eV, with 4 holes between them for every 28 atoms."]}}